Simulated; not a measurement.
{"formula": "NaBO2", "space_group": "R-3c", "property": "relaxed structure and ground state", "method": {"name": "vdW-DF3-opt2", "program": "VASP 6.6.1", "in_general": "The crystal is relaxed with density functional theory in VASP, a plane-wave PAW code, using vdW-DF3-opt2, a nonlocal van der Waals functional, with spin. DFT starts from a learned potential's guess (PET-MAD or PET-OMat) where that lies near the starting structure, and from the starting structure too where the guess goes far. A few collinear magnetic orders are tried wherever a moment survives, and the relaxation keeps the starting symmetry unless such an order lowers it. All this is at 0 K, for perfectly ordered crystals, without zero-point energy, spin–orbit coupling or a Hubbard U. VASP gives the energies, forces and stresses, and our own optimiser moves the atoms and the cell, with the stress corrected for the finite cutoff."}, "structure": {"cell": {"a": 11.913, "c": 6.312}, "sites": [["Na", "18e", 0.4377, 0, 0.25], ["B", "18e", 0.1213, 0, 0.25], ["O", "18e", 0.2316, 0, 0.25], ["O", "18e", 0.8832, 0, 0.25]], "relaxed_in": "vdW-DF3-opt2", "starting_structure": "a calculated one from the Materials Project", "before_relaxation": {"space_group": "R-3c", "cell": {"a": 11.839, "c": 6.311}, "sites": [["Na", "18e", 0.4368, 0, 0.25], ["B", "18e", 0.1218, 0, 0.25], ["O", "18e", 0.2323, 0, 0.25], ["O", "18e", 0.8832, 0, 0.25]]}}, "values": {"volume_Å3_per_atom": 10.77, "density_g_per_cm3": 2.54, "formation_energy_eV_per_atom": -2.394, "band_gap_eV": 4.21, "least_direct_gap_eV": 4.21, "magnetic_order": "none"}, "notes_on_the_results": {"notes": ["Relaxed NaBO₂: space group R-3c, 24 atoms in the primitive cell, 10.77 Å³ per atom, 2.54 g/cm³", "Neighbours: Na has 7 O at 2.44 to 2.59 Å. B has 3 O (1 at 1.31 and 2 at 1.42 Å). O1 has 1 B at 1.31 Å and 5 Na (2 at 2.44, 1 at 2.46 and 2 at 2.59 Å). O2 has 2 B at 1.42 Å (124° apart) and 2 Na at 2.47 Å. The shortest Na–B distance is 2.83 Å and Na–Na 3.01 Å.", "Formation energy: −2.394 eV per atom, from bcc Na (space group Im-3m), α-rhombohedral B (space group R-3m) and O₂ molecules.", "Magnetism: no moments survive from a start with parallel spins.", "Band gap (vdW-DF3-opt2): 4.21 eV, direct, at Γ."]}, "run_times": {"this_calculation": ["The learned potential PET-MAD, first guess at the structure, which DFT may not use (24 atoms): 12 s on 4 vCPUs (Intel Xeon).", "VASP, vdW-DF3-opt2 single point, 2 runs (24 atoms): 53 s (3×3×3 k-mesh, spin-polarised, light settings) and 74 s (80 k-points) on 32 vCPUs (AMD EPYC).", "The learned potential PET-OMat, finite-difference Hessian to precondition DFT's relaxation (24 atoms): 14 s on 4 vCPUs (Intel Xeon).", "VASP, vdW-DF3-opt2 relaxation (24 atoms, 3×3×3 k-mesh, 3 steps): 2.0 min on 32 vCPUs (AMD EPYC).", "VASP, vdW-DF3-opt2 single point with band energies (24 atoms, 54 k-points, bands at 51 k-points): 1.7 min on 32 vCPUs (AMD EPYC).", "Together these used 3.1 vCPU-hours."]}}